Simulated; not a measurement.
{"formula": "Sc2PtSi", "space_group": "Amm2", "property": "Bader charges", "method": {"name": "r²SCAN, with Bader's analysis of the density", "program": "our DFT code", "known_error": "In our tests on over 100 crystals, our DFT code's and VASP's mean charges of an element differed by 0.01 e in the median, and by about 0.3 e at most, in perchlorates, where our DFT code's match a calculation with all the electrons."}, "notes": ["A Bader charge is not an oxidation state: in a salt it's usually smaller, and in an alloy it also counts how the atoms share the space.", "Our own script averages the atoms' charges, and gives any maximum of the density on a bond between two like atoms of a non-metal or metalloid to those atoms.", "Electrons between the atoms, as in an electride, count as an atom's unless the density has a maximum there.", "The values leave out spin–orbit coupling."], "values": {"mean_charges_e": {"Sc": 1.62, "Pt": -2.02, "Si": -1.21}, "mean_basin_volumes_Å3": {"Sc": 11.1, "Pt": 28.3, "Si": 23.8}}, "structure": {"cell": {"a": 4.117, "b": 3.558, "c": 10.15}, "sites": [["Sc", "2a", 0, 0, 0], ["Sc", "2b", 0.5, 0, 0.2893], ["Pt", "2a", 0, 0, 0.723], ["Si", "2b", 0.5, 0, 0.5676]], "relaxed_in": "r²SCAN", "starting_structure": "a calculated one from the Alexandria database"}, "ground_state": {"method": "r²SCAN", "program": "our DFT code", "energy_above_hull_meV_per_atom": 12, "magnetic_order": "none"}, "run_times": {"this_property": ["Our DFT code, r²SCAN single point with Bader charges (4 atoms, 3,000 k-points): 33 s on 4 vCPUs (AMD EPYC)."]}}